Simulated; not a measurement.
{"formula": "KAlVBr6", "space_group": "P-31c", "property": "band gap", "method": {"name": "HSE06, without phonons or spin–orbit coupling", "program": "dft", "known_error": "In our tests on 44 magnetic insulators of 3d metals, HSE06 missed the measured gap, mostly an edge of absorption, by 0.7 eV on average, and was usually too wide."}, "notes": ["Whether the gap is direct is judged in the zone of the magnetic cell, which is twice as large as the crystal's primitive cell and folds its bands.", "Excitations within a partly filled d shell can absorb light far below this gap.", "The remaining notes are on the crystal's structure and ground state.", "r²SCAN+U+rVV10 can choose the wrong magnetic order, or give one to a crystal that really has none."], "structure": {"cell": {"a": 6.659, "c": 14.184}, "sites": [["K", "2b", 0, 0, 0], ["Al", "2c", "1/3", "2/3", 0.25], ["V", "2d", "2/3", "1/3", 0.25], ["Br", "12i", 0.0141, 0.3724, 0.1475]], "relaxed_in": "r²SCAN+U+rVV10 (U = 1 eV on V)", "starting_structure": "a calculated one from the Alexandria database"}, "values": {"band_gap_eV": 3.61, "gap_type": "indirect", "least_direct_gap_eV": 3.64, "sizes_of_the_largest_moments_within_atomic_spheres_μB": {"V": 2.57}}, "ground_state": {"method": "r²SCAN+U+rVV10", "program": "dft", "energy_above_hull_meV_per_atom": 69, "band_gap_eV": 2.97, "magnetic_order": "antiferromagnetic"}, "run_times": {"this_property": ["HSE06 single point with band energies (36 atoms, 6 k-points, bands at 7 k-points, spin-polarised): 72 s on 32 vCPUs (AMD EPYC)."]}}